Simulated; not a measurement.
{"material": "amorphous Al₀.₆Ti₀.₄O₁.₇ on InGaAs₂", "family": "amorphous insulators on silicon, germanium and other cubic channels", "design": {"channel": "InGaAs2", "host": "Al", "guest": "Ti", "share": 0.4, "nitrogen": 0}, "what": "one periodic stack of amorphous Al₀.₆Ti₀.₄O₁.₇ and InGaAs₂(001), with two interfaces", "formula": "Al36Ga24In24Ti24As40O114", "method": "A stack is periodic, with two abrupt interfaces on InGaAs₂(001), and has no native oxide, interlayer, hydrogen or fixed charge. Both of the channel's faces end in Ga and In. The insulator has just enough extra anions to take the electrons of the faces' cut bonds. The channel is an unstrained, ordered cell of eight atoms, and not a random alloy. The insulator was melted and quenched between the faces by the learned potential PET-MAD, with every mass set to 25 u, under restraints that keep the channel whole, its back bonds free of anions, the anions apart and the film unpolarised. Then r²SCAN relaxed it for up to about eight steps at one k-point, with the channel's inner planes held, and lined up the two sides by the potentials at their atoms. The insulator's edges are medians over 6 cells of the glass alone, which PET-MAD quenched and r²SCAN relaxed. They are from PBE0 with 1/ε∞ of exact exchange, in one snapshot of PET-MAD's zero-point and 300 K vibrations. The channel's edges are HSE06's at r²SCAN's lattice, with the valence edge raised as spin–orbit coupling raises r²SCAN's. The code is our DFT code, but for the channel's lattice and spin–orbit shift and the glass's ε∞, which are VASP's.", "check_against_measurements": {"summary": "This method failed its check, against internal photoemission from one group on 12 channels and photoemission from seven groups on silicon. Between channels, a change in the insulator's conduction edge over the channel's valence edge was 0.68 eV off (root mean square), where 0.5 was allowed and predicting no change gives 0.70. A change of insulator was 0.69 eV off for electrons, against 0.64, and 0.87 for holes, against 0.92. Without silica, both were about twice as far off as predicting no change. Against internal photoemission, the conduction edges of insulators other than silica lay 0.5 eV too low on silicon, on average, and 0.5 eV too high on germanium. Barriers for holes were 0.7 eV too high on average, and Al₂O₃'s and HfO₂'s on silicon 0.9 to 2.3 eV too high. Nine of the alloy channels weren't compared, SiGe among them. The channel's gap, which the barrier for electrons subtracts, is unchecked, as are the density, the permittivity and the bonds.", "properties": {}}, "caveats": ["The potential feels no long-range field, and it sets where the ions near the interface end up, and so the interface's dipole. Melting eight pairs again in r²SCAN moved their mean barriers by up to 0.7 eV, and the standard errors leave that out.", "A stack has a gap if r²SCAN gives it over 0.3 eV at its one k-point. The others are averaged in, and the mean is unsound if they are the majority.", "By our own rule, a cell is partly crystallised if its cations' strongest Bragg peak is over half a perfect crystal's. Glassy ones have 0.15 to 0.4 of it, and some lie between.", "The hybrid's gaps of these glasses can miss those of real films by about 2 eV either way. Silica's is 9.9 eV against a measured 8.9 (Afanas'ev and Stesmans, 2000)."], "against_photoemission": "This very pair wasn't compared. In the check's Al₂O₃ on InGaAs₂, the insulator's conduction edge over the channel's valence edge is 0.27 eV below one group's measured value, and the barrier for holes is 1.33 eV above what follows from that group's gap of the insulator. This design may miss by another amount.", "this_stack": {"electron_barrier_ev": 2.355, "hole_barrier_ev": 2.976, "r2scan_gap_at_one_k_point_ev": 1.345}, "mean_of_all_stacks": {"electron_barrier_ev": 2.024, "hole_barrier_ev": 3.308, "percent_with_a_gap": 100.0}, "partly_crystallised": false, "strongest_bragg_peak_of_the_cations": 0.255, "mean_atom_of_the_channel_faces": {"bonds_to_insulator_anions": 2.188, "bonds_to_insulator_cations": 0.25, "bonds_along_the_face": 0.0, "share_with_under_four_bonds": 0.0}, "largest_force_left_ev_angstrom": 0.101, "quench_ps": 14.1, "structure_from_learned_potential": {"lattice_angstrom": [[11.782, 0.0, 0.0], [0.0, 11.782, 0.0], [0.0, 0.0, 32.318]], "sites_fractional": [["Ga", 0.0092, 0.0261, 0.4402], ["In", 0.2441, 0.2449, 0.4454], ["Ga", 0.0035, 0.5084, 0.4369], ["In", 0.2324, 0.7385, 0.4544], ["Ga", 0.4839, 0.9738, 0.4668], ["In", 0.7831, 0.3033, 0.4622], ["Ga", 0.4638, 0.4734, 0.4611], ["In", 0.8187, 0.7982, 0.4766], ["As", 0.1135, 0.3697, 0.3995], ["As", 0.3987, 0.1186, 0.4136], ["As", 0.1209, 0.8776, 0.4058], ["As", 0.3845, 0.6226, 0.4131], ["As", 0.6126, 0.3803, 0.4155], ["As", 0.8651, 0.1425, 0.4084], ["As", 0.6276, 0.8686, 0.4213], ["As", 0.8794, 0.6545, 0.4105], ["Ga", 0.9925, 0.2453, 0.361], ["In", 0.2611, 0.0051, 0.3644], ["Ga", 0.0021, 0.7546, 0.3622], ["In", 0.2555, 0.5057, 0.3631], ["Ga", 0.5068, 0.2495, 0.3666], ["In", 0.736, 0.9947, 0.367], ["Ga", 0.5073, 0.7524, 0.3692], ["In", 0.748, 0.5065, 0.3671], ["As", 0.1151, 0.125, 0.319], ["As", 0.385, 0.375, 0.319], ["As", 0.1151, 0.625, 0.319], ["As", 0.385, 0.875, 0.319], ["As", 0.6151, 0.125, 0.319], ["As", 0.885, 0.375, 0.319], ["As", 0.6151, 0.625, 0.319], ["As", 0.885, 0.875, 0.319], ["Ga", 0.0, 0.0, 0.2734], ["In", 0.25, 0.25, 0.2734], ["Ga", 0.0, 0.5, 0.2734], ["In", 0.25, 0.75, 0.2734], ["Ga", 0.5, 0.0, 0.2734], ["In", 0.75, 0.25, 0.2734], ["Ga", 0.5, 0.5, 0.2734], ["In", 0.75, 0.75, 0.2734], ["As", 0.1151, 0.375, 0.2278], ["As", 0.385, 0.125, 0.2278], ["As", 0.1151, 0.875, 0.2278], ["As", 0.385, 0.625, 0.2278], ["As", 0.6151, 0.375, 0.2278], ["As", 0.885, 0.125, 0.2278], ["As", 0.6151, 0.875, 0.2278], ["As", 0.885, 0.625, 0.2278], ["Ga", 0.0, 0.25, 0.1823], ["In", 0.25, 0.0, 0.1823], ["Ga", 0.0, 0.75, 0.1823], ["In", 0.25, 0.5, 0.1823], ["Ga", 0.5, 0.25, 0.1823], ["In", 0.75, 0.0, 0.1823], ["Ga", 0.5, 0.75, 0.1823], ["In", 0.75, 0.5, 0.1823], ["As", 0.1151, 0.125, 0.1367], ["As", 0.385, 0.375, 0.1367], ["As", 0.1151, 0.625, 0.1367], ["As", 0.385, 0.875, 0.1367], ["As", 0.6151, 0.125, 0.1367], ["As", 0.885, 0.375, 0.1367], ["As", 0.6151, 0.625, 0.1367], ["As", 0.885, 0.875, 0.1367], ["Ga", 0.0018, 0.9981, 0.0932], ["In", 0.2474, 0.2536, 0.0898], ["Ga", 0.0008, 0.4984, 0.0889], ["In", 0.2517, 0.7498, 0.0893], ["Ga", 0.4961, 0.0017, 0.0923], ["In", 0.7513, 0.2524, 0.0918], ["Ga", 0.4941, 0.5066, 0.0935], ["In", 0.7546, 0.7483, 0.0902], ["As", 0.1201, 0.379, 0.0392], ["As", 0.3849, 0.1267, 0.0452], ["As", 0.1199, 0.8863, 0.0458], ["As", 0.3888, 0.6246, 0.0423], ["As", 0.6172, 0.3913, 0.0518], ["As", 0.8883, 0.1222, 0.0496], ["As", 0.6253, 0.8915, 0.0495], ["As", 0.8832, 0.6199, 0.0424], ["Ga", 0.9995, 0.2364, 0.002], ["In", 0.2214, 0.0363, 0.9971], ["Ga", 0.9877, 0.7709, 0.0054], ["In", 0.2849, 0.4767, 0.9921], ["Ga", 0.5232, 0.2532, 0.0082], ["In", 0.7401, 0.0294, 0.0003], ["Ga", 0.5185, 0.761, 0.0069], ["In", 0.7166, 0.5263, 0.9978], ["O", 0.5345, 0.7311, 0.8988], ["O", 0.509, 0.8113, 0.5626], ["Al", 0.4398, 0.4598, 0.6806], ["O", 0.9459, 0.2461, 0.532], ["Al", 0.5008, 0.1246, 0.5656], ["O", 0.1371, 0.9099, 0.842], ["O", 0.9315, 0.7508, 0.8467], ["Al", 0.5822, 0.3658, 0.5412], ["Ti", 0.7085, 0.5067, 0.7139], ["Al", 0.92, 0.3667, 0.6629], ["O", 0.4713, 0.2627, 0.5425], ["O", 0.9919, 0.2369, 0.6707], ["O", 0.49, 0.9001, 0.7825], ["Ti", 0.8313, 0.2724, 0.5648], ["O", 0.5594, 0.0278, 0.526], ["O", 0.8978, 0.707, 0.5275], ["Ti", 0.724, 0.5085, 0.6053], ["Ti", 0.3387, 0.8305, 0.7679], ["O", 0.3513, 0.7892, 0.8301], ["Al", 0.778, 0.0743, 0.7995], ["O", 0.4485, 0.119, 0.9512], ["Ti", 0.468, 0.6948, 0.8505], ["O", 0.6888, 0.903, 0.5959], ["O", 0.0101, 0.457, 0.6375], ["O", 0.3108, 0.8173, 0.5801], ["O", 0.3866, 0.7287, 0.7231], ["Al", 0.2311, 0.3683, 0.7247], ["Ti", 0.1344, 0.6485, 0.9181], ["O", 0.9998, 0.6078, 0.7738], ["Ti", 0.3321, 0.5424, 0.5998], ["Ti", 0.0603, 0.7277, 0.7437], ["O", 0.6542, 0.19, 0.9827], ["O", 0.5495, 0.9676, 0.9008], ["Ti", 0.5837, 0.653, 0.5312], ["Al", 0.4248, 0.7528, 0.6083], ["O", 0.6767, 0.8012, 0.5144], ["O", 0.2822, 0.4689, 0.5497], ["Al", 0.6203, 0.9027, 0.5475], ["O", 0.8523, 0.1183, 0.7491], ["O", 0.7113, 0.2935, 0.5245], ["Ti", 0.8608, 0.5502, 0.5207], ["O", 0.628, 0.6769, 0.9772], ["O", 0.072, 0.7091, 0.9636], ["O", 0.4137, 0.1326, 0.7594], ["Ti", 0.7483, 0.276, 0.9411], ["O", 0.6741, 0.3903, 0.7513], ["O", 0.7698, 0.8214, 0.784], ["O", 0.7365, 0.5887, 0.9074], ["Al", 0.2022, 0.7705, 0.8383], ["O", 0.0336, 0.4525, 0.8266], ["O", 0.7599, 0.0415, 0.6554], ["O", 0.3957, 0.4364, 0.6293], ["O", 0.1663, 0.0808, 0.6327], ["Ti", 0.2271, 0.1109, 0.583], ["O", 0.2232, 0.2125, 0.7121], ["O", 0.1313, 0.6456, 0.8522], ["O", 0.0855, 0.147, 0.4632], ["Al", 0.8596, 0.667, 0.8862], ["Ti", 0.7853, 0.2853, 0.7495], ["O", 0.2634, 0.2385, 0.9159], ["Al", 0.7495, 0.0549, 0.7126], ["O", 0.6582, 0.0374, 0.7598], ["Ti", 0.7114, 0.1863, 0.6395], ["Al", 0.123, 0.1964, 0.9165], ["O", 0.8356, 0.3655, 0.8908], ["O", 0.2626, 0.9864, 0.9348], ["O", 0.093, 0.4053, 0.7345], ["O", 0.6774, 0.6563, 0.5904], ["O", 0.6838, 0.4058, 0.9525], ["O", 0.1986, 0.757, 0.78], ["O", 0.9959, 0.8551, 0.7692], ["O", 0.7573, 0.7579, 0.6653], ["O", 0.9356, 0.014, 0.8082], ["O", 0.3482, 0.3748, 0.4764], ["Ti", 0.1526, 0.5002, 0.5169], ["O", 0.9417, 0.6745, 0.6104], ["Ti", 0.9773, 0.4244, 0.88], ["Al", 0.6191, 0.8145, 0.7816], ["Ti", 0.1412, 0.9297, 0.9012], ["O", 0.5879, 0.1648, 0.6079], ["O", 0.0279, 0.5301, 0.5471], ["Al", 0.7501, 0.4777, 0.8719], ["Al", 0.2591, 0.1041, 0.7536], ["O", 0.77, 0.0092, 0.9354], ["O", 0.7467, 0.991, 0.844], ["Al", 0.486, 0.4257, 0.8485], ["O", 0.3451, 0.6602, 0.6444], ["Al", 0.6816, 0.0329, 0.8903], ["O", 0.8538, 0.5564, 0.8443], ["Al", 0.9506, 0.9903, 0.7456], ["Al", 0.5213, 0.0453, 0.7829], ["O", 0.9347, 0.7346, 0.7068], ["O", 0.4762, 0.693, 0.4975], ["O", 0.7602, 0.6229, 0.7381], ["Ti", 0.1047, 0.143, 0.6798], ["Al", 0.1862, 0.7492, 0.5661], ["Al", 0.7822, 0.7778, 0.7244], ["O", 0.8052, 0.1311, 0.5876], ["Ti", 0.4033, 0.2554, 0.9286], ["O", 0.832, 0.457, 0.5658], ["O", 0.8955, 0.4491, 0.476], ["O", 0.7252, 0.2171, 0.8051], ["O", 0.6112, 0.4201, 0.5902], ["O", 0.5286, 0.7781, 0.6474], ["Al", 0.5235, 0.715, 0.6984], ["O", 0.4708, 0.31, 0.8831], ["O", 0.123, 0.5744, 0.4672], ["O", 0.7556, 0.5135, 0.6584], ["Al", 0.0063, 0.96, 0.5331], ["Ti", 0.6113, 0.2405, 0.8436], ["O", 0.5058, 0.331, 0.8063], ["Al", 0.904, 0.7576, 0.6553], ["O", 0.2394, 0.2632, 0.582], ["O", 0.918, 0.8783, 0.6245], ["O", 0.415, 0.347, 0.976], ["Al", 0.8179, 0.9828, 0.6063], ["O", 0.0627, 0.0343, 0.7144], ["Ti", 0.9828, 0.439, 0.7674], ["Al", 0.8917, 0.8589, 0.8124], ["Al", 0.6589, 0.7065, 0.9248], ["Al", 0.3838, 0.7895, 0.5274], ["Ti", 0.3162, 0.3101, 0.5334], ["Al", 0.0875, 0.2034, 0.5141], ["O", 0.9834, 0.5759, 0.9044], ["O", 0.0998, 0.1498, 0.9692], ["O", 0.5385, 0.1125, 0.831], ["O", 0.8727, 0.8686, 0.9903], ["O", 0.3659, 0.8911, 0.4874], ["O", 0.8636, 0.4047, 0.7144], ["Ti", 0.4323, 0.971, 0.9347], ["Ti", 0.4438, 0.2909, 0.7577], ["O", 0.4167, 0.5508, 0.8512], ["O", 0.3116, 0.3496, 0.7687], ["O", 0.2308, 0.5456, 0.9373], ["O", 0.3713, 0.0662, 0.5804], ["Al", 0.9299, 0.7937, 0.5742], ["O", 0.6795, 0.1876, 0.8938], ["O", 0.0703, 0.8367, 0.5573], ["O", 0.7191, 0.5856, 0.5071], ["O", 0.9032, 0.32, 0.7845], ["O", 0.1339, 0.3516, 0.5067], ["O", 0.4492, 0.8696, 0.9745], ["O", 0.0927, 0.0755, 0.5461], ["O", 0.2867, 0.9553, 0.7463], ["O", 0.6221, 0.7892, 0.7276], ["O", 0.8739, 0.9323, 0.5554], ["O", 0.446, 0.622, 0.5765], ["O", 0.6333, 0.4182, 0.8528], ["Al", 0.8654, 0.8945, 0.9375], ["O", 0.7098, 0.2059, 0.6984], ["O", 0.1513, 0.7003, 0.7001], ["O", 0.004, 0.9083, 0.9201], ["Al", 0.6647, 0.7768, 0.6247], ["O", 0.2476, 0.7071, 0.5176], ["O", 0.2995, 0.4941, 0.7016], ["Al", 0.2834, 0.6449, 0.6938], ["O", 0.21, 0.786, 0.899], ["O", 0.1627, 0.1173, 0.7925], ["O", 0.2572, 0.183, 0.5104], ["O", 0.7901, 0.7838, 0.9133], ["Al", 0.0361, 0.5588, 0.6024], ["O", 0.0961, 0.0898, 0.88], ["O", 0.8314, 0.9273, 0.7184], ["O", 0.5749, 0.702, 0.8124], ["O", 0.8809, 0.267, 0.9671], ["O", 0.5465, 0.5635, 0.6946], ["Al", 0.9993, 0.6102, 0.8292], ["O", 0.8098, 0.3148, 0.6256], ["O", 0.4732, 0.3359, 0.7057], ["O", 0.1725, 0.6233, 0.596], ["O", 0.5339, 0.4827, 0.5126], ["O", 0.0582, 0.3253, 0.9061], ["Al", 0.0822, 0.0466, 0.8274], ["O", 0.9557, 0.9322, 0.4821]]}, "structure_after_r2scan": {"lattice_angstrom": [[11.782, 0.0, 0.0], [0.0, 11.782, 0.0], [0.0, 0.0, 32.318]], "sites_fractional": [["Ga", 0.008, 0.0184, 0.4399], ["In", 0.2442, 0.2355, 0.4445], ["Ga", 0.005, 0.5013, 0.4368], ["In", 0.2295, 0.7273, 0.4542], ["Ga", 0.488, 0.9666, 0.4682], ["In", 0.7831, 0.2976, 0.4608], ["Ga", 0.4647, 0.4648, 0.4609], ["In", 0.8195, 0.7889, 0.4766], ["As", 0.1157, 0.3649, 0.3995], ["As", 0.4039, 0.1129, 0.4139], ["As", 0.1233, 0.8727, 0.4061], ["As", 0.3864, 0.6182, 0.4136], ["As", 0.6131, 0.3756, 0.4146], ["As", 0.8655, 0.1379, 0.4082], ["As", 0.6285, 0.8618, 0.4215], ["As", 0.8828, 0.65, 0.4107], ["Ga", 0.9915, 0.2435, 0.361], ["In", 0.2615, 0.0043, 0.3649], ["Ga", 0.0026, 0.7537, 0.362], ["In", 0.2554, 0.505, 0.3633], ["Ga", 0.5054, 0.2476, 0.3663], ["In", 0.7343, 0.9916, 0.3673], ["Ga", 0.506, 0.7512, 0.369], ["In", 0.7479, 0.5056, 0.3675], ["As", 0.1151, 0.125, 0.319], ["As", 0.385, 0.375, 0.319], ["As", 0.1151, 0.625, 0.319], ["As", 0.385, 0.875, 0.319], ["As", 0.6151, 0.125, 0.319], ["As", 0.885, 0.375, 0.319], ["As", 0.6151, 0.625, 0.319], ["As", 0.885, 0.875, 0.319], ["Ga", 0.0, 0.0, 0.2734], ["In", 0.25, 0.25, 0.2734], ["Ga", 0.0, 0.5, 0.2734], ["In", 0.25, 0.75, 0.2734], ["Ga", 0.5, 0.0, 0.2734], ["In", 0.75, 0.25, 0.2734], ["Ga", 0.5, 0.5, 0.2734], ["In", 0.75, 0.75, 0.2734], ["As", 0.1151, 0.375, 0.2278], ["As", 0.385, 0.125, 0.2278], ["As", 0.1151, 0.875, 0.2278], ["As", 0.385, 0.625, 0.2278], ["As", 0.6151, 0.375, 0.2278], ["As", 0.885, 0.125, 0.2278], ["As", 0.6151, 0.875, 0.2278], ["As", 0.885, 0.625, 0.2278], ["Ga", 0.0, 0.25, 0.1823], ["In", 0.25, 0.0, 0.1823], ["Ga", 0.0, 0.75, 0.1823], ["In", 0.25, 0.5, 0.1823], ["Ga", 0.5, 0.25, 0.1823], ["In", 0.75, 0.0, 0.1823], ["Ga", 0.5, 0.75, 0.1823], ["In", 0.75, 0.5, 0.1823], ["As", 0.1151, 0.125, 0.1367], ["As", 0.385, 0.375, 0.1367], ["As", 0.1151, 0.625, 0.1367], ["As", 0.385, 0.875, 0.1367], ["As", 0.6151, 0.125, 0.1367], ["As", 0.885, 0.375, 0.1367], ["As", 0.6151, 0.625, 0.1367], ["As", 0.885, 0.875, 0.1367], ["Ga", 0.0031, 0.9961, 0.0927], ["In", 0.2479, 0.2519, 0.0894], ["Ga", 0.0026, 0.4957, 0.0885], ["In", 0.2524, 0.7478, 0.0888], ["Ga", 0.4963, 0.0003, 0.0919], ["In", 0.7526, 0.2504, 0.092], ["Ga", 0.4948, 0.5047, 0.0929], ["In", 0.7552, 0.7468, 0.0902], ["As", 0.1162, 0.3713, 0.0379], ["As", 0.3831, 0.122, 0.0444], ["As", 0.1186, 0.8818, 0.0449], ["As", 0.3852, 0.6171, 0.0414], ["As", 0.616, 0.3852, 0.0515], ["As", 0.8835, 0.1154, 0.0496], ["As", 0.6225, 0.8856, 0.0491], ["As", 0.8814, 0.6151, 0.0425], ["Ga", 0.9944, 0.2251, 0.0009], ["In", 0.222, 0.0302, 0.9959], ["Ga", 0.9839, 0.7663, 0.0051], ["In", 0.2817, 0.4658, 0.9912], ["Ga", 0.5207, 0.2479, 0.0076], ["In", 0.7381, 0.0201, 0.9993], ["Ga", 0.5157, 0.7527, 0.0071], ["In", 0.715, 0.5188, 0.998], ["O", 0.522, 0.7134, 0.9002], ["O", 0.509, 0.7964, 0.5632], ["Al", 0.4403, 0.4369, 0.6804], ["O", 0.9509, 0.2346, 0.5332], ["Al", 0.5026, 0.1118, 0.5647], ["O", 0.132, 0.8926, 0.8411], ["O", 0.9252, 0.7335, 0.8458], ["Al", 0.585, 0.352, 0.5399], ["Ti", 0.7097, 0.4886, 0.7132], ["Al", 0.9217, 0.3512, 0.6618], ["O", 0.4745, 0.2487, 0.5412], ["O", 0.9916, 0.2203, 0.6698], ["O", 0.4877, 0.879, 0.782], ["Ti", 0.833, 0.2595, 0.5642], ["O", 0.5627, 0.0142, 0.5261], ["O", 0.8978, 0.6945, 0.5275], ["Ti", 0.7229, 0.4937, 0.6044], ["Ti", 0.3344, 0.8082, 0.7674], ["O", 0.3458, 0.7698, 0.8291], ["Al", 0.774, 0.0566, 0.798], ["O", 0.4415, 0.105, 0.9494], ["Ti", 0.4617, 0.6763, 0.8509], ["O", 0.6885, 0.887, 0.596], ["O", 0.0127, 0.4418, 0.6371], ["O", 0.3113, 0.803, 0.5812], ["O", 0.3839, 0.7051, 0.7234], ["Al", 0.2293, 0.3467, 0.7236], ["Ti", 0.1247, 0.6354, 0.9177], ["O", 0.9951, 0.5894, 0.773], ["Ti", 0.3335, 0.5251, 0.5996], ["Ti", 0.0574, 0.7076, 0.7424], ["O", 0.6489, 0.1803, 0.9819], ["O", 0.5429, 0.9521, 0.8991], ["Ti", 0.5842, 0.6395, 0.5309], ["Al", 0.4232, 0.7358, 0.6087], ["O", 0.6763, 0.7869, 0.5144], ["O", 0.2854, 0.4565, 0.5486], ["Al", 0.6199, 0.8876, 0.5476], ["O", 0.8506, 0.098, 0.7479], ["O", 0.7145, 0.2809, 0.5234], ["Ti", 0.8615, 0.5383, 0.5201], ["O", 0.6255, 0.6682, 0.9773], ["O", 0.0641, 0.6994, 0.963], ["O", 0.4061, 0.1082, 0.7582], ["Ti", 0.7419, 0.2637, 0.9405], ["O", 0.679, 0.3741, 0.751], ["O", 0.7657, 0.8035, 0.783], ["O", 0.726, 0.5754, 0.9053], ["Al", 0.196, 0.7525, 0.8379], ["O", 0.0247, 0.4349, 0.826], ["O", 0.7599, 0.026, 0.6545], ["O", 0.3976, 0.4179, 0.6288], ["O", 0.168, 0.0665, 0.6305], ["Ti", 0.2309, 0.0995, 0.581], ["O", 0.2199, 0.1916, 0.7108], ["O", 0.1227, 0.6287, 0.8518], ["O", 0.0861, 0.1392, 0.4623], ["Al", 0.851, 0.6523, 0.8852], ["Ti", 0.7871, 0.2663, 0.7477], ["O", 0.2563, 0.2241, 0.9171], ["Al", 0.7469, 0.0377, 0.7112], ["O", 0.6535, 0.0226, 0.7576], ["Ti", 0.7136, 0.1708, 0.6382], ["Al", 0.1167, 0.1807, 0.9157], ["O", 0.8291, 0.3515, 0.8901], ["O", 0.2559, 0.9713, 0.9342], ["O", 0.0935, 0.3905, 0.7333], ["O", 0.6754, 0.6411, 0.5897], ["O", 0.6835, 0.3956, 0.9532], ["O", 0.1936, 0.7369, 0.7795], ["O", 0.9933, 0.8367, 0.7678], ["O", 0.755, 0.7395, 0.6646], ["O", 0.9299, 0.994, 0.8076], ["O", 0.3511, 0.3629, 0.4758], ["Ti", 0.1529, 0.4876, 0.5174], ["O", 0.9425, 0.6598, 0.61], ["Ti", 0.9708, 0.4093, 0.88], ["Al", 0.6154, 0.7919, 0.7816], ["Ti", 0.1354, 0.914, 0.9004], ["O", 0.5892, 0.15, 0.6072], ["O", 0.0263, 0.5139, 0.5471], ["Al", 0.7428, 0.4626, 0.8708], ["Al", 0.2531, 0.0806, 0.7517], ["O", 0.7623, 0.9962, 0.9339], ["O", 0.7379, 0.9788, 0.8429], ["Al", 0.479, 0.4073, 0.8464], ["O", 0.343, 0.6412, 0.6446], ["Al", 0.6738, 0.0201, 0.8892], ["O", 0.8464, 0.5403, 0.8434], ["Al", 0.948, 0.9706, 0.7435], ["Al", 0.5172, 0.0244, 0.7809], ["O", 0.9321, 0.7173, 0.7059], ["O", 0.4749, 0.6802, 0.4982], ["O", 0.7605, 0.605, 0.7378], ["Ti", 0.103, 0.1236, 0.6776], ["Al", 0.1873, 0.7366, 0.5659], ["Al", 0.7782, 0.7595, 0.7234], ["O", 0.8063, 0.1165, 0.5871], ["Ti", 0.3975, 0.2422, 0.9273], ["O", 0.8319, 0.4441, 0.5656], ["O", 0.8972, 0.4389, 0.4752], ["O", 0.7259, 0.201, 0.8038], ["O", 0.6127, 0.4019, 0.5896], ["O", 0.5272, 0.7589, 0.6477], ["Al", 0.5204, 0.6926, 0.698], ["O", 0.4582, 0.2904, 0.8795], ["O", 0.1232, 0.5658, 0.4686], ["O", 0.7554, 0.4959, 0.6576], ["Al", 0.0083, 0.9471, 0.5327], ["Ti", 0.6088, 0.2249, 0.8411], ["O", 0.5068, 0.3184, 0.803], ["Al", 0.9016, 0.7419, 0.6546], ["O", 0.2442, 0.2513, 0.5813], ["O", 0.916, 0.8631, 0.6243], ["O", 0.4126, 0.3362, 0.9744], ["Al", 0.8172, 0.9679, 0.6053], ["O", 0.0597, 0.013, 0.7115], ["Ti", 0.9817, 0.42, 0.7663], ["Al", 0.8896, 0.8393, 0.8104], ["Al", 0.6507, 0.6929, 0.9241], ["Al", 0.3843, 0.7805, 0.5276], ["Ti", 0.3197, 0.298, 0.5318], ["Al", 0.0903, 0.1914, 0.5135], ["O", 0.9735, 0.5611, 0.9045], ["O", 0.0942, 0.1372, 0.9687], ["O", 0.5335, 0.0987, 0.8278], ["O", 0.8681, 0.8625, 0.9893], ["O", 0.3704, 0.8851, 0.4888], ["O", 0.8655, 0.388, 0.7133], ["Ti", 0.4266, 0.9569, 0.9334], ["Ti", 0.4369, 0.2664, 0.7574], ["O", 0.4099, 0.5328, 0.85], ["O", 0.3051, 0.3255, 0.7688], ["O", 0.2217, 0.5332, 0.9368], ["O", 0.3739, 0.0519, 0.579], ["Al", 0.9311, 0.7801, 0.5739], ["O", 0.6708, 0.1743, 0.8924], ["O", 0.0708, 0.8236, 0.5573], ["O", 0.7197, 0.5717, 0.5068], ["O", 0.9091, 0.2953, 0.7818], ["O", 0.137, 0.3398, 0.5062], ["O", 0.4449, 0.8602, 0.9746], ["O", 0.0954, 0.0625, 0.545], ["O", 0.2818, 0.9317, 0.745], ["O", 0.618, 0.7663, 0.7278], ["O", 0.8751, 0.9186, 0.5549], ["O", 0.4472, 0.6058, 0.5774], ["O", 0.6256, 0.3988, 0.8539], ["Al", 0.858, 0.8817, 0.936], ["O", 0.7124, 0.1912, 0.6971], ["O", 0.1489, 0.6756, 0.6995], ["O", 0.9962, 0.894, 0.9182], ["Al", 0.6624, 0.7605, 0.6242], ["O", 0.2492, 0.7007, 0.5173], ["O", 0.3001, 0.4716, 0.7013], ["Al", 0.2815, 0.622, 0.6936], ["O", 0.2043, 0.7704, 0.8979], ["O", 0.1566, 0.0955, 0.7905], ["O", 0.2592, 0.1703, 0.5101], ["O", 0.7831, 0.7688, 0.913], ["Al", 0.0363, 0.5442, 0.6019], ["O", 0.0923, 0.0742, 0.8787], ["O", 0.827, 0.9085, 0.7173], ["O", 0.5731, 0.6831, 0.8143], ["O", 0.8752, 0.2516, 0.9657], ["O", 0.5453, 0.5417, 0.6947], ["Al", 0.9916, 0.5926, 0.8283], ["O", 0.8122, 0.2993, 0.6249], ["O", 0.4695, 0.3123, 0.7059], ["O", 0.1726, 0.6079, 0.5942], ["O", 0.5349, 0.4702, 0.5126], ["O", 0.0512, 0.3095, 0.906], ["Al", 0.0765, 0.0284, 0.8263], ["O", 0.9568, 0.9226, 0.4818]]}, "definitions": "The barrier for holes is the channel's valence edge less the insulator's, and that for electrons is the insulator's conduction edge less the channel's. By our own rule, the glass's valence edge passes over one filled level for every 20 anions, which in oxides usually puts it 0.2 to 0.7 eV under the highest, and with nitrogen can put it further. Its conduction edge passes over up to as many empty levels that are spread over fewer than ten atoms.", "run_times": ["r²SCAN and HSE06 on the channel's crystal in our DFT code (8 atoms): 279 s on 16 vCPUs (AMD EPYC).", "melt, quench and vibrations of the glass with PET-MAD, 6 runs (116 atoms): 2,642 to 3,675 s each on 4 vCPUs (AMD EPYC).", "r²SCAN relaxation of the glass in our DFT code, 6 runs (116 atoms): 158 to 396 s each on 16 vCPUs (AMD EPYC, Intel Xeon).", "levels of the glass in our DFT code, once with HSE06 and twice with dielectric-dependent PBE0, 6 runs (116 atoms): 231 to 496 s each on 16 vCPUs (AMD EPYC, Intel Xeon).", "melt and quench of the insulator on the channel with PET-MAD, 10 runs (262 atoms): 639 to 1,589 s each on 16 vCPUs (AMD EPYC, Intel Xeon).", "r²SCAN relaxation of the stack in our DFT code, 10 runs (262 atoms): 329 to 545 s each on 16 vCPUs (AMD EPYC)."]}